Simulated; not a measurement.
{"formula": "Ca2NbN3", "space_group": "C2/c", "property": "band gap under pressure", "method": {"name": "r²SCAN, from cells of slightly less and more volume with the shape and atoms relaxed, at 0 K", "program": "dft", "known_error": "In our tests of r²SCAN on nine mostly stiff crystals without moments, the gap's dE/d ln V was on average 1.0 eV from the measured one and its dE/dP 7 meV per GPa, though a soft crystal's error per GPa can be many times that."}, "notes": ["The remaining notes are on the crystal's structure and ground state.", "The gap in r²SCAN is typically 20 to 30% too narrow, by our tests."], "caution": "The crystal's structure or ground state is in some doubt; see the notes after the results.", "structure": {"cell": {"a": 10.573, "b": 5.133, "c": 6.346, "beta": 107.61}, "sites": [["Ca", "8f", 0.1718, 0.0009, 0.0862], ["Nb", "4e", 0, 0.4402, 0.25], ["N", "4e", 0, 0.0802, 0.25], ["N", "8f", 0.1414, 0.4968, 0.0698]], "relaxed_in": "r²SCAN", "starting_structure": "a calculated one from the Open Quantum Materials Database"}, "values": {"gap_slope_with_pressure_meV_per_GPa": -25.9, "gap_slope_with_log_volume_eV": 2.73, "least_direct_gap_slope_with_log_volume_eV": 1.37, "hydrostatic_bulk_modulus_GPa": 106}, "ground_state": {"method": "r²SCAN", "program": "dft", "energy_above_hull_meV_per_atom": 10, "band_gap_eV": 1.24, "magnetic_order": "none"}, "notes_on_the_results": {"notes": ["With 2% less and more volume (steps of 0.02 in ln V), and the shape and atoms relaxed, the pressure changes by +2.24 and −1.99 GPa, which is a bulk modulus of 106 GPa. Each 1% of volume changes a by 0.12%, b by 0.78% and c by 0.12%, and the angles too.", "The r²SCAN gap changes by −57 meV when squeezed and by +53 meV when stretched, so dE/d ln V is 2.73 eV and dE/dP is −25.9 meV per GPa.", "The least direct gap changes by −28 meV when squeezed and by +27 meV when stretched, so its dE/d ln V is 1.37 eV and its dE/dP is −13.0 meV per GPa.", "The remaining notes are on the crystal's structure and ground state.", "The crystal lies 10 meV per atom above another structure of this formula, one from our own calculations in space group Cc."]}, "run_times": {"this_property": ["r²SCAN relaxation in a fixed cell, 7 runs (12 atoms, 240 k-points): from 9 s (3 steps) to 21 s (5 steps) on 16 vCPUs (AMD EPYC), summing to 95 s.", "r²SCAN single point with band energies, 3 runs (12 atoms, 60 k-points, bands at 64 k-points): 12 to 13 s each on 4 vCPUs (Intel Xeon), summing to 37 s.", "Together these used 28 vCPU-minutes."]}}